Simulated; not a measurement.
{"formula": "Cu4CdZnSn2S8", "space_group": "P-42m", "property": "point defect", "of": {"defect": "interstitial H"}, "method": {"name": "r²SCAN supercell at one k-point, searched from several starting structures in PBEsol, corrected for its size, and set against HSE06's band edges", "program": "VASP 6.6.1, with our DFT code for the band edges and the permittivity, and pydefect 0.10.1 for the correction", "known_error": "Hydrogen's levels were 0.07 eV from measured ones on average in eight semiconductors; formation energies were 0.5 eV off for Schottky and Frenkel pairs, nearly all in halides, and a like calculation of neutral oxygen vacancies was 0.8 eV off."}, "notes": ["H₂ is taken as no richer than at 1000 K and 1 bar, and all else is at 0 K. Steam and hydrogen's other gaseous compounds are counted only as solids at 0 K, so in a crystal that hydrogen reduces easily the true formation energy is higher.", "The remaining notes are on the crystal's structure and ground state.", "r²SCAN puts Cu's and Ag's filled d levels too high, so such a compound's gap is typically 0.6 to 1.1 eV too narrow, and can close."], "caution": "Some of these results are doubtful; see the notes after them.", "structure": {"cell": {"a": 5.488, "c": 10.894}, "sites": [["Cu", "4m", 0, 0.5, 0.256], ["Cd", "1a", 0, 0, 0], ["Zn", "1b", 0.5, 0.5, 0.5], ["Sn", "1c", 0, 0, 0.5], ["Sn", "1d", 0.5, 0.5, 0], ["S", "4n", 0.2569, 0.2569, 0.142], ["S", "4n", 0.2558, 0.2558, 0.6303]], "relaxed_in": "r²SCAN", "starting_structure": "a calculated one from the Materials Project"}, "values": {"host_band_gap_eV": 1.14, "stable_charges": [1, -1], "further_charges_may_be_stable": true, "transition_levels": [{"charges": "+1/-1", "above_valence_band_eV": 1.06, "below_conduction_band_eV": 0.07}], "formation_energy_with_fermi_level_at_valence_band_top_eV": {"+1": 0.84, "-1": 2.97}, "formation_energy_with_fermi_level_in_mid_gap_eV": 1.41, "growth_for_these_energies": {"favours_the_defect": "most", "chemical_potentials_from_elements_at_0_K_eV": {"H": -0.71}, "in_equilibrium_with": ["H₂ gas at 1000 K and 1 bar"]}}, "ground_state": {"method": "r²SCAN", "program": "our DFT code", "energy_above_hull_meV_per_atom": 10, "magnetic_order": "none"}, "notes_on_the_results": {"notes": ["Charges from +1 to −1 were calculated, in a supercell of 64 atoms whose images lie 11.0 Å apart. There, at one mean-value k-point, away from Γ, VASP relaxed twelve defect structures with PBEsol, and then, with r²SCAN, the best at each charge that the defect held. A relaxation stops, often at its first step in the second functional, once it is predicted to gain under 4 meV more in the first or 8 meV in the second, and that gain is counted. One that runs out of steps may have up to 50 meV left. The size correction (after Kumagai and Oba) uses a static permittivity of 11.0 to 11.5 by axis, from our DFT code's perturbation theory with r²SCAN. That functional gives this crystal a direct gap of only 0.31 eV, so the permittivity is a rough one, from a coarse k-mesh that avoids the points of high symmetry.", "Aligned by the mean electrostatic potential, HSE06's valence-band top lies 0.68 eV below r²SCAN's, and its conduction-band bottom 0.12 eV above r²SCAN's, whose gap is 0.33 eV with the supercell's settings. These values leave out spin–orbit coupling, which narrows the ground state's gap by 0.02 eV. Unless it is said below, a deep level stays put while those edges move, so its depth changes by that edge's shift.", "The level (+1/−1) takes more than one electron at once, but there the charge 0 lies 0.06 eV higher by a hydrogen-like estimate, so near that a negative U isn't shown.", "At a charge of +1, it has 1 S at 1.40 Å, and one Cu atom has moved 0.7 Å away from it. At a charge of −1, it has 1 Sn at 1.79 Å.", "The level (+1/−1) lies so near the conduction-band bottom that the charge −1 may not be stable. Only its likeliest places were calculated, so a lower one may have been missed. Only the nearest neighbours are listed, so longer bonds may be left out."]}, "run_times": {"this_property": ["Our DFT code, r²SCAN single point (16 atoms, 36 k-points): 11 s on 4 vCPUs (Intel Xeon).", "Our DFT code, HSE06 single point with band energies (16 atoms, 75 k-points, bands at 4 k-points): 4.2 min on 16 vCPUs (Intel Xeon).", "Our DFT code, r²SCAN single point with band energies (16 atoms, 64 k-points, bands at 4 k-points): 12 s on 4 vCPUs (Intel Xeon).", "Our DFT code, r²SCAN DFPT permittivity and Born charges with their ground state (16 atoms, 32 k-points): 3.0 min on 16 vCPUs (Intel Xeon).", "Our DFT code, r²SCAN DFPT Γ-point phonons with their ground state (16 atoms, 32 k-points): 17 min on 16 vCPUs (Intel Xeon).", "pydefect, finite-size charge corrections, 12 runs: 2 to 3 s each on 4 vCPUs (AMD EPYC), summing to 35 s.", "Its runs, timed or not, include those on the perfect crystal, and any on an element, but not those behind its hull of competing phases."]}}